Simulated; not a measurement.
{"formula": "IrAs2", "space_group": "P2_1/c", "property": "refractive index and optical absorption", "method": {"name": "r²SCAN by independent particles, moved to HSE06's gap, without excitons, local fields, phonons or spin–orbit coupling", "program": "dft", "known_error": "In our tests on 54 crystals with direct gaps over 1.2 eV, it missed the refractive index measured below the gap by 3% on average, while Abbe numbers were about a quarter too high, and absorption near the edge was often only half the measured."}, "notes": ["If p, d or f levels of Ir form a band edge, spin–orbit coupling mixes them, which can brighten a weak or forbidden transition, though not one that parity forbids, and can shrink the spread between polarisations.", "The onsets share the error of HSE06's gap. In our tests on nine compounds of Pd, Pt or Ir without moments, none an oxide, fluoride or chloride, HSE06 missed the measured gap by 0.3 eV on average, either way.", "Coordinates of k are in the reciprocal axes of the conventional cell."], "values": {"refractive_index_at_long_wavelengths": 4.07, "electronic_permittivity": 16.5, "refractive_index_at_589_nm": 5.01, "refractive_index_at_589_nm_by_polarisation": {"at 18° from c": 4.78, "along b": 5.24, "at 41° from a": 5.05}, "birefringence_at_long_wavelengths": 0.184, "birefringence_at_589_nm": 0.462, "abbe_number": null, "onset_of_direct_absorption_at_1_per_μm_eV": 1.66, "onset_above_band_gap_eV": 0.35, "onset_of_direct_absorption_at_10_per_μm_eV": 1.86, "direct_absorption_at_589_nm_per_μm": 24, "efficiency_of_an_ideal_solar_cell_0.5_μm_thick_by_direct_absorption_percent": 22.2}, "structure": {"cell": {"a": 6.09, "b": 6.097, "c": 6.189, "beta": 112.89}, "sites": [["Ir", "4e", 0.2275, 0.0004, 0.2085], ["As", "4e", 0.1616, 0.1291, 0.8161], ["As", "4e", 0.3456, 0.6256, 0.1265]], "relaxed_in": "r²SCAN", "starting_structure": "a measured one from the Crystallography Open Database"}, "ground_state": {"method": "r²SCAN", "program": "dft", "energy_above_hull_meV_per_atom": 0, "magnetic_order": "none"}, "notes_on_the_results": {"notes": ["Every transition is moved up by 0.38 eV, which makes the least direct gap 1.58 eV, as in HSE06. The band gap in HSE06 is 1.31 eV, and without phonons nothing is absorbed between the two.", "The transition across r²SCAN's least direct gap, at a point near k = (0.43, 0.49, −0.54), is weak: its Kane energy 2|p|²/m is 0.37 eV, as a mean over polarisations. Several states lie at each end, and the Kane energy is summed over those at one end. The first transition at that point whose mean Kane energy is 1 eV or more lies 0.58 eV higher.", "Some polarisation reaches 1 per μm at 1.62 eV, and at 1.75 eV all of them do, a spread of 0.13 eV. The first polarisation lies at 10° from a and the last nearly perpendicular to the ab plane, 71° apart.", "Up to 9 eV, the mean ε₂, smoothed, has a peak of 26 at 4.4 eV.", "Light of 589 nm lies above the direct gap, so the index there is the real part of a complex one, which we haven't tested and which can change fast with the wavelength. The mean index doesn't rise from 656 nm to 486, where it is 5.15 and 4.65, so it has no Abbe number.", "Sunlight (AM1.5G) offers 35.6 mA/cm² above the band gap of 1.31 eV, of which a film 500 nm thick on a mirror, with no reflection at its front, absorbs 24.0 by direct transitions. With only the radiative loss of a perfect absorber with that gap, a film's efficiency would be 22.2%.", "The remaining notes are on the crystal's structure and ground state.", "At its size, the gap in r²SCAN is typically 20 to 40% too narrow, by our tests, and can be under half the real one."]}, "run_times": {"this_property": ["HSE06 single point with band energies (12 atoms, 72 k-points, bands at 5 k-points): 48 s on 16 vCPUs (AMD EPYC).", "r²SCAN single point with independent-particle optics, 2 runs (12 atoms, 144 k-points): 50 s (1 k-point for the optics, 37 empty bands) and 25 min (63 empty bands) on 4 vCPUs (Intel Xeon).", "Together these used 2.0 vCPU-hours."]}}